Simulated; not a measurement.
{"material": "amorphous SiO₂/largely crystalline HfO₂ with an oxide layer of 75% Ge and 25% Ti", "family": "dipole layers between amorphous silica and largely crystalline hafnia", "design": {"dopant": "Ge", "codopant": "Ti", "share": 25}, "added_cations_1e14_per_cm2": {"Ge": 5.44, "Ti": 1.81}, "method": "Learned potentials made this structure. NEP89 quenched the two films, and PET-MAD relaxed them, and then, with every mass set to 25 u, melted the middle of the stack at 5000 K, held it at 3200 K for 4.5 ps, cooled it to 1400 K in 9 ps and then to 100 K, and relaxed it. r²SCAN at 500 eV (PAW, Γ point, dipole correction) then relaxed it for up to 12 steps, towards 0.12 eV/Å. Atoms tagged 0 stayed where the potentials put them, and those tagged 2 moved as one body. The undoped stacks' and crystalline oxides' values were calculated beforehand in the DFT code, with the same PAW files. A threshold shift is the vacuum step of a blank, which is the same stack with a layer of HfO₂, less this stack's.", "check_against_measurements": "This method missed its check: for six elements, differences between mean shifts were 0.32 V off, where 0.25 was allowed and predicting no change gives 0.44. That supports a large change's direction, and not its size. The other quantities are unchecked. No measured shift was compared for Ge. Measured with Ti alone, in other stacks: about +0.25 V for 1 nm of its oxide (Maeng et al., Applied Physics Letters 96, 082905, 2010).", "limits": "There is no silicon channel, gate metal or fixed charge, and the layer was put at the interface by hand. The potentials have no explicit long-range electrostatics. PET-MAD's energies favour large dipoles more than r²SCAN's do, so it probably exaggerates differences between layers. The slab's free faces can set its gap. The melt's height is fixed by an assumed volume for each oxide, which the added thickness mostly repeats.", "note": "This is one small glass. Its step scatters from glass to glass by 0.6 to 1.2 V, depending on the layer, so only the mean of many is a prediction. A state's shares are as the DFT code divides it among the atoms, and another division would give other shares.", "zero_of_the_shifts": "The blank only adds HfO₂ to HfO₂, which should shift nothing, yet its vacuum step lies 0.26 ± 0.05 V from that of the stack with no layer, for an unknown cause. So the zero of these shifts is unsure by about that much, and those from the blank were mostly more negative than the measured ones. This layer's mean shift is negative from the blank and positive from the stack with no layer, so the calculation doesn't show which way it moves a threshold.", "threshold_shift_of_all_cells_V": {"mean": -0.03, "standard_error": 0.064, "cells": 124, "mean_from_the_stack_with_no_layer": 0.237}, "r2SCAN": {"vacuum_step_hafnia_less_silica_eV": -1.479, "slab_gap_eV": 3.583, "highest_filled_state_shares": {"Si": 0.0, "O": 0.95, "Hf": 0.04, "Ge": 0.0, "Ti": 0.0}, "lowest_empty_state_shares": {"Si": 0.0, "O": 0.22, "Hf": 0.05, "Ge": 0.01, "Ti": 0.71}, "threshold_shift_V": -0.147, "largest_force_left_eV_per_angstrom": 0.081, "dopants": {"Ge": {"effective_coordination_number": 4.42, "oxygen_bond_angstrom": 1.792, "share_of_its_oxygens_on_Si": 0.24, "share_of_its_oxygens_on_Hf": 0.72}, "Ti": {"effective_coordination_number": 4.25, "oxygen_bond_angstrom": 1.858, "share_of_its_oxygens_on_Si": 0.22, "share_of_its_oxygens_on_Hf": 0.67}}, "Si_O_Si_bridges": 42, "oxygens_on_one_Si": 12, "O_O_bonds": 0}, "structure_from_the_learned_potentials": {"cell_angstrom": [10.5, 10.5, 29.0], "elements": "Si Si O O Si O O Si O Si Si Si O O O O Si Si O O O O Si O O O O O Si O Si O O O O O Si O Si O Si O O O O O O O O O Si O Si Si Si Si O Si O O O O O Si Si O O O O O O Si O O O O O O Hf O O O O O Hf O O Hf O Hf O O Hf O O O Hf Hf O Hf Hf O O Hf O O O O Hf Hf O Hf Hf Hf O O O O Hf O O O O O O O Hf O Hf Hf O O Hf O O O O Hf Hf Hf O Hf O O Ge O O O O O O O Ti Ge O Ge Ti O O O Ge O Ge O O O O Ge", "tags": "100111101110010111010010101001011010100111000111111010001110000100111010112212212112222221111121121222211212222121211112221111112122212121211122111111111111111111111111", "positions_angstrom": [[9.942, 5.62, 14.223], [10.06, 7.42, 6.355], [2.42, 7.739, 7.494], [3.662, 7.889, 9.718], [8.645, 2.314, 11.382], [0.879, 3.298, 9.725], [6.252, 4.789, 10.611], [6.4, 3.985, 6.902], [5.582, 10.143, 10.623], [3.69, 2.467, 12.838], [6.106, 7.672, 18.491], [7.18, 6.887, 6.049], [9.618, 8.591, 7.407], [4.314, 1.06, 12.373], [2.889, 2.609, 8.418], [0.768, 9.38, 9.966], [1.187, 2.35, 11.037], [7.622, 4.679, 9.727], [6.654, 5.325, 5.959], [0.57, 4.446, 14.14], [2.307, 5.9, 5.698], [6.117, 7.909, 5.318], [4.784, 4.799, 11.276], [0.992, 3.598, 6.892], [3.911, 4.169, 10.098], [8.722, 7.001, 5.489], [9.539, 8.071, 11.371], [6.251, 1.048, 8.466], [8.091, 9.01, 7.772], [4.654, 3.744, 12.52], [3.432, 8.661, 8.344], [2.003, 1.022, 10.56], [10.428, 6.826, 15.178], [0.709, 1.144, 8.339], [8.533, 3.493, 10.301], [4.889, 4.062, 7.471], [8.553, 6.815, 11.655], [2.571, 5.163, 8.172], [4.986, 8.916, 5.943], [1.684, 7.418, 11.461], [1.553, 0.123, 9.292], [7.102, 7.217, 12.294], [0.806, 8.001, 5.451], [0.138, 6.085, 7.116], [6.625, 2.439, 6.32], [5.824, 9.544, 13.254], [7.755, 1.098, 10.777], [9.375, 5.928, 12.749], [2.748, 10.036, 14.744], [8.362, 6.066, 10.199], [3.294, 7.569, 11.248], [2.778, 10.134, 8.336], [0.553, 8.615, 11.4], [1.266, 2.675, 8.227], [3.678, 4.028, 8.538], [6.469, 0.862, 6.841], [4.151, 6.249, 11.674], [4.854, 10.056, 12.072], [8.047, 2.753, 12.817], [7.447, 4.266, 8.101], [7.717, 10.283, 6.785], [4.834, 8.659, 7.55], [3.55, 8.438, 5.257], [6.831, 0.231, 9.782], [1.484, 5.181, 6.946], [7.299, 7.582, 7.535], [2.208, 2.872, 12.224], [7.768, 9.506, 9.264], [10.214, 1.944, 11.573], [5.354, 0.035, 5.916], [3.685, 8.936, 12.023], [2.321, 7.546, 5.879], [5.087, 0.946, 19.547], [3.117, 5.88, 18.12], [3.789, 4.401, 23.692], [6.234, 7.895, 23.74], [1.901, 1.45, 16.541], [6.554, 6.143, 21.928], [7.671, 0.895, 22.208], [7.128, 6.38, 18.591], [3.833, 6.14, 21.732], [7.804, 0.481, 14.512], [2.715, 7.857, 20.102], [9.088, 9.643, 21.731], [7.671, 4.394, 22.214], [9.042, 7.895, 23.689], [3.788, 0.896, 23.683], [2.422, 7.892, 22.209], [6.229, 0.891, 23.733], [3.956, 6.58, 16.123], [3.266, 10.076, 17.841], [0.662, 1.467, 14.187], [9.106, 9.693, 19.155], [5.052, 7.418, 19.737], [9.036, 0.897, 23.684], [7.912, 0.837, 20.067], [0.457, 7.859, 16.809], [10.336, 6.143, 23.317], [5.693, 0.282, 16.643], [2.422, 4.394, 22.214], [5.087, 9.641, 23.311], [6.553, 2.645, 21.925], [1.308, 9.644, 21.93], [8.832, 2.657, 19.612], [3.439, 4.558, 15.67], [6.233, 4.39, 23.743], [8.553, 4.459, 17.933], [9.081, 2.648, 21.731], [5.085, 6.142, 23.319], [2.419, 0.895, 22.212], [3.832, 2.651, 21.733], [9.056, 6.062, 19.53], [7.674, 7.893, 22.213], [1.506, 0.758, 18.413], [1.303, 6.142, 21.922], [2.654, 0.668, 20.098], [0.192, 6.404, 18.293], [8.964, 8.388, 17.428], [3.985, 2.694, 19.546], [9.04, 4.401, 23.689], [3.835, 9.641, 21.727], [1.302, 2.644, 21.922], [5.29, 7.634, 17.133], [0.514, 3.919, 16.754], [2.688, 4.681, 20.178], [3.405, 2.272, 14.461], [1.536, 2.984, 15.065], [10.208, 1.356, 19.033], [10.335, 9.642, 23.318], [1.371, 4.648, 18.538], [0.984, 7.891, 23.739], [0.978, 0.895, 23.741], [5.084, 2.644, 23.318], [2.157, 2.77, 18.732], [0.983, 4.391, 23.74], [10.334, 4.284, 19.765], [3.792, 7.894, 23.682], [4.112, 9.557, 19.641], [10.333, 2.644, 23.316], [8.436, 9.612, 15.826], [7.729, 4.463, 20.12], [3.729, 0.58, 16.119], [6.558, 9.642, 21.92], [9.082, 6.145, 21.731], [4.865, 3.588, 16.109], [5.102, 4.396, 19.472], [4.973, 7.018, 14.429], [0.521, 9.447, 18.448], [2.342, 7.64, 16.251], [4.358, 2.407, 17.325], [8.509, 7.946, 20.054], [10.474, 9.564, 15.48], [7.64, 2.216, 14.502], [3.637, 6.263, 19.813], [6.252, 9.275, 18.885], [1.086, 10.275, 14.246], [6.473, 0.768, 18.182], [0.728, 9.568, 12.697], [6.984, 2.64, 18.441], [8.846, 2.434, 15.909], [6.306, 7.907, 13.737], [7.54, 8.15, 14.933], [6.618, 4.496, 18.495], [5.974, 2.797, 15.017], [8.161, 0.209, 17.585], [5.83, 4.84, 16.896], [8.668, 4.978, 15.076], [9.253, 4.027, 16.4]]}, "structure_after_r2SCAN": {"cell_angstrom": [10.5, 10.5, 29.0], "elements": "Si Si O O Si O O Si O Si Si Si O O O O Si Si O O O O Si O O O O O Si O Si O O O O O Si O Si O Si O O O O O O O O O Si O Si Si Si Si O Si O O O O O Si Si O O O O O O Si O O O O O O Hf O O O O O Hf O O Hf O Hf O O Hf O O O Hf Hf O Hf Hf O O Hf O O O O Hf Hf O Hf Hf Hf O O O O Hf O O O O O O O Hf O Hf Hf O O Hf O O O O Hf Hf Hf O Hf O O Ge O O O O O O O Ti Ge O Ge Ti O O O Ge O Ge O O O O Ge", "tags": "100111101110010111010010101001011010100111000111111010001110000100111010112212212112222221111121121222211212222121211112221111112122212121211122111111111111111111111111", "positions_angstrom": [[10.043, 5.706, 14.056], [10.06, 7.42, 6.355], [2.42, 7.739, 7.494], [3.653, 7.878, 9.707], [8.68, 2.359, 11.31], [0.906, 3.314, 9.721], [6.295, 4.835, 10.592], [6.4, 3.985, 6.902], [5.624, 10.096, 10.58], [3.772, 2.473, 12.748], [6.17, 7.79, 18.272], [7.18, 6.887, 6.049], [9.618, 8.591, 7.407], [4.383, 1.076, 12.259], [2.889, 2.609, 8.418], [0.786, 9.373, 9.912], [1.214, 2.358, 11.023], [7.651, 4.715, 9.692], [6.654, 5.325, 5.959], [0.714, 4.576, 13.988], [2.307, 5.9, 5.698], [6.117, 7.909, 5.318], [4.823, 4.832, 11.244], [0.992, 3.598, 6.892], [3.954, 4.165, 10.084], [8.722, 7.001, 5.489], [9.526, 8.146, 11.301], [6.251, 1.048, 8.466], [8.091, 9.01, 7.772], [4.718, 3.763, 12.472], [3.432, 8.661, 8.344], [2.016, 1.022, 10.549], [10.472, 6.935, 15.01], [0.709, 1.144, 8.339], [8.593, 3.536, 10.229], [4.889, 4.062, 7.471], [8.584, 6.86, 11.547], [2.571, 5.163, 8.172], [4.986, 8.916, 5.943], [1.674, 7.45, 11.472], [1.561, 0.128, 9.279], [7.135, 7.23, 12.2], [0.806, 8.001, 5.451], [0.138, 6.085, 7.116], [6.625, 2.439, 6.32], [5.836, 9.551, 13.213], [7.751, 1.151, 10.752], [9.459, 5.965, 12.581], [2.751, 10.081, 14.598], [8.39, 6.116, 10.096], [3.282, 7.578, 11.237], [2.778, 10.134, 8.336], [0.55, 8.65, 11.354], [1.266, 2.675, 8.227], [3.678, 4.028, 8.538], [6.469, 0.862, 6.841], [4.142, 6.255, 11.643], [4.88, 10.048, 12.015], [8.111, 2.884, 12.722], [7.447, 4.266, 8.101], [7.717, 10.283, 6.785], [4.834, 8.659, 7.55], [3.55, 8.438, 5.257], [6.858, 0.24, 9.768], [1.484, 5.181, 6.946], [7.299, 7.582, 7.535], [2.268, 2.88, 12.188], [7.811, 9.527, 9.261], [10.233, 1.947, 11.529], [5.354, 0.035, 5.916], [3.692, 8.954, 11.986], [2.321, 7.546, 5.879], [5.207, 1.047, 19.363], [3.21, 5.993, 17.933], [3.894, 4.538, 23.493], [6.34, 8.032, 23.541], [2.028, 1.556, 16.382], [6.659, 6.28, 21.728], [7.776, 1.032, 22.008], [7.183, 6.5, 18.39], [3.939, 6.277, 21.532], [7.936, 0.536, 14.296], [2.786, 7.988, 19.898], [9.193, 9.78, 21.532], [7.777, 4.531, 22.014], [9.147, 8.032, 23.489], [3.893, 1.033, 23.484], [2.528, 8.029, 22.01], [6.335, 1.028, 23.533], [4.0, 6.612, 15.975], [3.348, 10.162, 17.67], [0.727, 1.579, 14.093], [9.179, 9.827, 18.976], [5.128, 7.545, 19.533], [9.141, 1.034, 23.485], [8.008, 0.97, 19.883], [0.528, 7.971, 16.631], [10.441, 6.28, 23.118], [5.806, 0.312, 16.378], [2.528, 4.531, 22.015], [5.193, 9.778, 23.112], [6.658, 2.782, 21.726], [1.413, 9.781, 21.73], [8.921, 2.777, 19.419], [3.481, 4.548, 15.539], [6.338, 4.527, 23.544], [8.625, 4.632, 17.717], [9.187, 2.785, 21.532], [5.19, 6.278, 23.12], [2.525, 1.032, 22.013], [3.938, 2.788, 21.534], [9.126, 6.206, 19.305], [7.78, 8.03, 22.014], [1.594, 0.879, 18.229], [1.409, 6.279, 21.723], [2.765, 0.81, 19.899], [0.285, 6.524, 18.109], [9.013, 8.481, 17.285], [4.087, 2.788, 19.356], [9.145, 4.538, 23.49], [3.941, 9.778, 21.528], [1.408, 2.78, 21.723], [5.319, 7.731, 16.934], [0.595, 4.001, 16.586], [2.765, 4.827, 19.986], [3.528, 2.268, 14.368], [1.66, 3.1, 14.916], [10.299, 1.487, 18.835], [10.44, 9.779, 23.119], [1.447, 4.757, 18.363], [1.09, 8.028, 23.54], [1.084, 1.032, 23.542], [5.19, 2.78, 23.119], [2.275, 2.899, 18.535], [1.088, 4.528, 23.54], [10.41, 4.406, 19.562], [3.897, 8.031, 23.482], [4.22, 9.672, 19.448], [10.439, 2.781, 23.117], [8.428, 9.689, 15.689], [7.819, 4.594, 19.919], [3.808, 0.604, 15.922], [6.664, 9.779, 21.72], [9.187, 6.282, 21.532], [4.954, 3.626, 15.95], [5.198, 4.481, 19.269], [5.022, 6.991, 14.276], [0.586, 9.575, 18.248], [2.396, 7.689, 16.056], [4.538, 2.42, 17.188], [8.558, 8.076, 19.871], [10.48, 9.675, 15.355], [7.735, 2.266, 14.375], [3.707, 6.407, 19.618], [6.316, 9.393, 18.658], [1.092, 10.38, 14.126], [6.513, 0.914, 17.932], [0.7, 9.664, 12.599], [7.098, 2.765, 18.225], [8.906, 2.506, 15.802], [6.354, 7.908, 13.642], [7.576, 8.174, 14.835], [6.707, 4.614, 18.295], [6.067, 2.856, 14.865], [8.218, 0.331, 17.415], [5.87, 4.934, 16.704], [8.775, 5.031, 14.877], [9.341, 4.112, 16.223]]}, "run_times": ["melt and quench of 2 cells with the learned potential PET-MAD, 64 runs (168 atoms): 2,478 to 6,967 s each on 4 vCPUs (AMD EPYC, Intel Xeon).", "r²SCAN relaxation, 127 runs (168 atoms): 91 to 1,007 s each on 16 vCPUs (AMD EPYC, Intel Xeon).", "HSE06 single point, 4 runs (168 atoms): 656 to 1,028 s each on 16 vCPUs (AMD EPYC, Intel Xeon)."]}